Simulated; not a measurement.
{"formula": "ScMgAu2Al2", "space_group": "P-3m1", "property": "orbital make-up of the electronic states", "method": {"name": "r²SCAN, with Löwdin's projections of the states", "program": "our DFT code", "known_error": "In our tests on 61 crystals, our DFT code and VASP agreed within 0.05 eV on a centre and 1 point on a share nine times in ten, but another choice of orbitals often changes a share by 10 to 60% of itself, and typically moves a centre by 0.1 eV, or by 0.3 for an early metal's d and 0.7 for a metal's p."}, "notes": ["Our DFT code projects the states on free atoms' orbitals, made orthogonal by Löwdin's method, and our own script averages over energy, so counts and shares are approximate.", "A shell's centre is the mean energy of the middle 80% of its filled states, over all its element's atoms, and its marks are the means around their 10% and 90% points. Its count includes its share of the bonds, so a formally empty shell has one too.", "Energies are from the Fermi level, and states are counted down to −12 eV, or −17 for Sc 3d and Al 3p. A shell may have gaps between its marks, so its centre is a mean and needn't be a level. Weight in a distant band can pull a mark far out, and the centre too.", "Densities of states are of both spins, and are converged to about 5%, except beside narrow peaks and in dips. Those at the Fermi level are averaged over about 0.1 eV, so beside a steep edge they take in its tail.", "The rest of the states lies in shells that aren't named, such as most elements' outer s, or in no orbital, as between the atoms. Most metals' empty p shells aren't projected on, so their neighbours' counts and shares take in part of that weight.", "The d shell of Sc is wide enough to take in part of the neighbours' states, so its weight in the filled states and at the Fermi level can be too high.", "These states are calculated without spin–orbit coupling, which would split Au 5d."], "structure": {"cell": {"a": 4.454, "c": 6.207}, "sites": [["Sc", "1a", 0, 0, 0], ["Mg", "1b", 0, 0, 0.5], ["Au", "2d", "1/3", "2/3", 0.2454], ["Al", "2d", "1/3", "2/3", 0.7467]], "relaxed_in": "r²SCAN", "starting_structure": "a calculated one from the Alexandria database"}, "values": {"filled_shells": {"Sc 3d": {"electrons_per_atom": 2.0, "centre_eV": -2.13, "lower_mark_eV": -6.3, "upper_mark_eV": -0.2}, "Au 5d": {"electrons_per_atom": 9.6, "centre_eV": -5.6, "lower_mark_eV": -6.5, "upper_mark_eV": -4.4}, "Al 3p": {"electrons_per_atom": 2.8, "centre_eV": -3.24, "lower_mark_eV": -6.9, "upper_mark_eV": -0.6}}, "states_at_the_fermi_level_per_eV_per_atom": 0.37, "mean_states_per_eV_per_atom_in_ranges_from_the_fermi_level": {"−1.5 to 0 eV": 0.41, "−0.3 to 0 eV": 0.39, "0 to 0.3 eV": 0.37, "0 to 1.5 eV": 0.36}, "shares_at_the_fermi_level_percent": {"Sc 3d": 40, "Al 3p": 34, "Au 5d": 8, "the rest": 17}, "states_at_the_fermi_level_per_eV_per_atom_of_its_element": {"Sc 3d": 0.89, "Au 5d": 0.089, "Al 3p": 0.38}}, "ground_state": {"method": "r²SCAN", "program": "our DFT code", "energy_above_hull_meV_per_atom": 26, "magnetic_order": "none"}, "notes_on_the_results": {"notes": ["Within 1.5 eV of the Fermi level the density of states, per eV and atom and averaged over about 0.1 eV, is highest (0.71) at the upper end of that range. Within 1.5 eV of the Fermi level it is lowest (0.29) at +0.75 eV."]}, "run_times": {"this_property": ["Our DFT code, r²SCAN single point with density of states (6 atoms, 486 k-points, 3,179-point k-mesh for the density of states): 11 s on 16 vCPUs (AMD EPYC)."]}}